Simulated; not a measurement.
{"material": "amorphous Sn₅₇In₂₀Ga₁₄Zn₉ oxide", "nominal_atomic_percent": {"Ga": 5.11, "In": 7.3, "O": 63.5, "Sn": 20.8, "Zn": 3.28}, "how_its_cells_were_made": "The learned potential PET-MAD-S 1.6 cooled 6 melts of about 97 atoms (starting temperature 3300 to 3700 K) at 72 to 81 K/ps, with its pressure corrected to DFT's, to 45% of their starting temperature, and then to 300 K in a few ps. VASP, in r²SCAN+rVV10 without spin, then relaxed each glass's atoms and volume at 0 K. Springs kept the hot anions from pairing. So fast a quench leaves more disorder than a real glass has, and the composition may really crystallise or unmix.", "cell": "Number 6 of 6. One cell's values scatter about the glass's.", "atoms_in_the_cell": {"Ga": 5, "In": 7, "O": 61, "Sn": 20, "Zn": 3}, "structure": {"method": "A learned potential's quench, last relaxed in r²SCAN+rVV10 by our DFT code.", "cubic_cell_side_angstrom": 10.56, "positions_angstrom": {"Ga": [[4.55, 1.86, 5.23], [5.78, 5.71, 0.15], [8.64, 9.98, 8.23], [5.59, 0.56, 7.51], [7.89, 5.13, 8.69]], "In": [[10.53, 1.41, 6.8], [3.95, 9.81, 3.75], [5.88, 7.56, 2.59], [7.43, 2.93, 6.35], [4.29, 2.04, 1.29], [3.13, 5.06, 2.08], [0.35, 4.13, 9.08]], "O": [[6.3, 0.94, 5.72], [6.81, 9.62, 7.49], [9.6, 0.94, 8.83], [3.13, 8.15, 4.94], [9.18, 5.7, 10.13], [0.87, 3.74, 4.19], [1.65, 0.28, 7.75], [3.9, 10.52, 5.79], [4.05, 1.3, 3.38], [4.72, 7.91, 9.78], [0.04, 8.5, 3.41], [4.17, 2.1, 7.26], [5.78, 7.22, 6.69], [1.88, 10.22, 2.79], [7.83, 3.17, 2.65], [2.3, 8.5, 10.39], [8.3, 10.52, 3.39], [7.01, 5.69, 1.88], [6.55, 2.05, 8.16], [9.17, 2.43, 5.39], [9.98, 3.42, 0.3], [5.69, 6.15, 4.34], [8.92, 3.6, 8.25], [6.53, 4.66, 7.35], [4.58, 6.36, 1.39], [10.52, 1.85, 2.6], [1.05, 3.24, 7.26], [4.97, 3.82, 2.12], [6.9, 4.17, 10.19], [5.67, 0.34, 0.89], [10.28, 10.19, 1.21], [2.98, 0.57, 0.32], [7.98, 4.79, 4.74], [0.5, 5.95, 5.67], [2.04, 5.37, 0.18], [7.0, 6.76, 9.54], [8.68, 6.16, 7.27], [7.86, 9.58, 9.96], [2.85, 5.63, 4.5], [4.51, 5.41, 9.33], [7.55, 8.36, 1.57], [5.94, 9.08, 4.1], [5.74, 3.32, 5.03], [0.85, 8.52, 6.15], [8.33, 8.01, 5.26], [3.17, 7.61, 7.52], [4.26, 10.36, 8.63], [4.22, 8.81, 1.99], [1.1, 6.06, 8.44], [2.44, 3.06, 1.91], [1.27, 2.24, 9.74], [8.32, 1.5, 0.61], [9.76, 5.06, 2.43], [4.15, 2.74, 9.78], [3.59, 4.88, 6.91], [9.6, 8.37, 8.59], [0.89, 0.79, 4.91], [10.36, 7.58, 0.75], [1.82, 6.9, 2.46], [2.94, 2.76, 5.08], [9.02, 10.46, 6.41]], "Sn": [[8.63, 7.73, 10.39], [10.38, 1.46, 0.34], [1.91, 4.3, 5.83], [1.32, 7.28, 4.38], [4.14, 6.53, 5.84], [7.43, 9.82, 5.24], [2.6, 9.4, 6.76], [10.43, 7.14, 7.26], [2.91, 6.73, 9.45], [8.39, 4.4, 1.05], [2.89, 1.37, 8.95], [1.92, 2.01, 3.52], [6.33, 4.35, 3.43], [9.52, 3.56, 3.78], [4.91, 3.76, 8.21], [10.32, 10.49, 3.45], [7.57, 10.36, 1.31], [1.22, 8.72, 1.52], [4.2, 9.56, 0.14], [7.36, 6.4, 5.76]], "Zn": [[8.02, 2.19, 9.36], [0.45, 5.81, 1.2], [6.01, 8.09, 8.41]]}}, "density": {"method": "The volume that VASP's r²SCAN+rVV10 gave after the learned potential's quench.", "known_error": "It was 4% from the measured density (root mean square) in 45 oxide glasses and dense films.", "g_per_cm3": 6.63}, "thermal_conductivity": {"method": "Calculated by the harmonic theory of Allen and Feldman, in r²SCAN+rVV10 without spin, by our plane-wave PAW DFT code. That relaxed the cell's atoms again at its volume, to 0.003 eV/Å, and found its force constants by perturbation theory, at 500 eV and Γ. They were interpolated to 4×4×4 wavevectors, with the long-ranged forces of the Born charges. A mode's diffusivity sums its couplings to the others by the heat flux, and we gave that sum's delta function a Gaussian's standard deviation of 1.1 meV, which is four spacings of the lower half of the modes. The modes have Bose–Einstein statistics, and the structure is frozen at every temperature. Anharmonicity, the long free paths of sound waves, any electrons' heat and a film's interfaces are left out.", "known_error": "It usually reads low, and it failed its check on films. For about 55 bulk oxide glasses at room temperature, it gave a median 0.8 of the measured value, and 0.65 to 1.1 for eight in ten. About a quarter of those were measured as diffusivities, which we multiplied by our own heat capacities. For 19 oxide and nitride films the median was 0.8 too, but that range was 0.5 to 1.6, and it predicted the changes between one laboratory's films no better than assuming none. In–Zn and In–Ga–Zn oxides read 0.45 to 0.75, and no oxide of Hf or Zr could be checked. Other temperatures are nearly unchecked, and the cold values can be much lower still, as Si₃N₄'s was at 100 K.", "at_300_k_w_per_m_k": 0.843, "along_x_y_and_z_at_300_k_w_per_m_k": [0.805, 0.878, 0.845], "by_temperature_w_per_m_k": {"100 K": 0.446, "150 K": 0.601, "200 K": 0.711, "250 K": 0.788, "300 K": 0.843, "400 K": 0.909, "500 K": 0.945, "600 K": 0.966}}, "dielectric_response": {"method": "Perturbation theory in r²SCAN+rVV10 by our DFT code, on a shifted 2×2×2 mesh, with the ions' part from the harmonic modes at Γ. One soft mode can dominate that part in a cell.", "known_error": "These weren't themselves checked against measurements. In 356 oxide cells both constants were a median 2% above those of a method in VASP, whose static constant erred by about 25% against measured oxides. That one was 1.6 to 1.8 times too high for five of nine films with much La or Zr, and only 0.4 to 0.6 of the four highest measured constants, those of Nb₂O₅, SrTa₂O₆, LaLuO₃ and a bismuth borate.", "electronic_dielectric_constant": 4.37, "static_dielectric_constant": 15.3, "mean_born_charges_e": {"Ga": 3.14, "In": 3.45, "O": -2.1, "Sn": 4.09, "Zn": 2.19}}, "run_times": ["r²SCAN+rVV10 relaxation, perturbation theory with a field and Allen–Feldman sums in our DFT code (96 atoms): 589 s on 16 vCPUs (AMD EPYC)."]}